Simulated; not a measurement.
{"formula": "Y3Al5O12", "space_group": "Ia-3d", "property": "a dopant's or impurity's charge states, levels and formation energy", "of": {"defect": "Li on Y's site"}, "series": ["Guests on Y's site in Y3Al5O12 (Ia-3d)", "Li on Y's site in different crystals"], "results": {"r²SCAN": {"method": {"name": "r²SCAN supercell at one k-point, searched from several starting structures in PBEsol, corrected for its size, and set against HSE06's band edges, with the energies of the states that are stable or nearly so from a larger supercell of 160 atoms", "program": "VASP 6.6.1 for the supercells and the alignment of the band edges, and our DFT code for the host's permittivities, gap in HSE06 and competing phases, with our own scripts for the search, the relaxations and the size correction", "known_error": "As it's run here, against 16 measured levels of s and p elements on a site (12 in Si or Ge), this method was 0.09 eV off on average, or 7% of the gap (34% at worst), where guessing mid-gap is 31% off. That passed our mark. It gave no value for 2 more. The tests of the method as it's run here weren't blind: the calculation, and our rules for which values count, were refined after results on those cases had been seen, though nothing was fitted to them. Localised holes have come out as much as 0.8 eV too deep, which for Zn in Ga₂O₃ was 108% of the measured depth. Formation energies were checked only for 8 interstitial 3d metals in Si, and were 0.43 eV (16%) from measured ones on average, and mostly too low.", "formation_energies": "They are VASP's, all lowered by 0.01 eV, which is our DFT code's difference from it on single points at a charge of −2, each with its own elements. That is because VASP's PAW files here are lighter."}, "values": {"host_band_gap_in_HSE06_eV": 6.25, "stable_charges": [0, -1, -2], "further_charges_may_be_stable": true, "transition_levels": [{"charges": "0/-1", "above_valence_band_eV": null, "below_conduction_band_eV": null}, {"charges": "-1/-2", "rests_on": "the carrier's orbital in the distorted cell without it, which avoids self-interaction", "above_valence_band_eV": 2.23, "below_conduction_band_eV": 4.02, "kind": "hole localised at the defect"}], "formation_energy_with_fermi_level_at_valence_band_top_eV": {"0": null, "-1": 5.33, "-2": 7.56}, "formation_energy_with_fermi_level_in_mid_gap_eV": 1.3, "growth_for_these_energies": {"favours_the_defect": "most", "chemical_potentials_from_elements_at_0_K_eV": {"Li": -2.97, "Y": -8.29}, "in_equilibrium_with": ["O₂ gas at 1000 K and 1 bar", "solid LiAlO₂ from the Materials Project", "solid LiAl₅O₈ from the Materials Project"]}, "unpaired_electrons": {"-1": 1, "-2": 0}, "capture_of_a_carrier": {"charge_before": -1, "captures": "electron", "zero_phonon_line_eV": 4.02, "relaxation_energy_eV": 1.28, "mean_phonon_energy_meV": 67, "huang_rhys_factor": 19.0, "classical_barrier_to_nonradiative_capture_eV": 1.47, "emission_peak_if_radiative_eV": 2.74, "emission_width_at_300_K_eV": 0.74}}, "bader_charges": {"method": "Bader's partition of r²SCAN's density in our DFT code, on VASP's structures and spins, in units of e. They are usually much smaller than formal charges.", "by_the_cell's_charge": {"−2": {"guest": 0.93, "atom_that_it_replaces": 2.25, "nearest_neighbours": [{"element": "O", "count": 8, "mean_charge": -1.67, "in_the_perfect_crystal": -1.64}]}}}, "second_code": {"method": "Our DFT code repeated the stable states in r²SCAN as single points on VASP's structures and spins, with its own PAW files and its own energies of the elements. It then searched each for a lower electronic state, with the spin free and the atoms held. The structures, the band edges, any change in a larger supercell and any hydrogen-like estimate are taken from the first calculation, so those aren't checked. For a localised carrier only the closed shell at its structure was repeated, since its energy is taken from that.", "levels_above_valence_band": {"(−1/−2)": {"VASP_eV": 2.23, "dft_eV": 2.22, "difference_as_percent_of_the_gap": -0.2}}, "formation_energy_from_the_elements_in_mid_gap": {"VASP_eV": 6.63, "dft_eV": 6.63, "difference_as_percent": -0.1}, "search_by_charge": {"−2": "It found no state more than 0.05 eV lower."}}}, "HSE06": {"method": {"name": "HSE06 supercell at one k-point, with the atoms relaxed from where r²SCAN left them after a search in PBEsol, and from its own state with a further hole, and corrected for its size, with r²SCAN's changes of energy in a larger supercell of 160 atoms", "program": "Our DFT code, after the semilocal runs in VASP 6.6.1, with our own scripts for the search, the relaxations and the size correction", "known_error": "As it's run here, against 18 measured levels of s and p elements on a site (13 in Si or Ge), this method was 0.08 eV off on average, or 9% of the gap (36% at worst), and mostly too high, where guessing mid-gap is 32% off. That passed our mark. The tests of the method as it's run here weren't blind: the calculation, and our rules for which values count, were refined after results on those cases had been seen, though nothing was fitted to them. It usually binds a localised hole less deeply than the study in r²SCAN does."}, "values": {"host_band_gap_eV": 6.28, "stable_charges": [4, 1, 0, -1, -2], "transition_levels": [{"charges": "+4/+1", "above_valence_band_eV": 0.35, "below_conduction_band_eV": 5.93}, {"charges": "+1/0", "above_valence_band_eV": 0.61, "below_conduction_band_eV": 5.68}, {"charges": "0/-1", "above_valence_band_eV": 1.22, "below_conduction_band_eV": 5.07}, {"charges": "-1/-2", "above_valence_band_eV": 1.56, "below_conduction_band_eV": 4.72}], "capture_of_a_carrier": {"charge_before": -1, "captures": "electron", "zero_phonon_line_eV": 4.72, "relaxation_energy_eV": 1.26, "mean_phonon_energy_meV": 68, "huang_rhys_factor": 18.4, "classical_barrier_to_nonradiative_capture_eV": 2.38, "emission_peak_if_radiative_eV": 3.46, "emission_width_at_300_K_eV": 0.74}, "further_charges_may_be_stable": true}}, "DD-RSH-CAM": {"method": {"name": "DD-RSH-CAM supercell at one k-point, with the atoms relaxed from where r²SCAN left them after a search in PBEsol, and from its own state with a further hole, and corrected for its size, with r²SCAN's changes of energy in a larger supercell of 160 atoms", "program": "Our DFT code, after the semilocal runs in VASP 6.6.1, with our own scripts for the search, the relaxations and the size correction", "known_error": "As it's run here, against 16 measured levels of s and p elements on a site (13 in Si or Ge), this method was 0.10 eV off on average, or 10% of the gap (42% at worst), and mostly too high, where guessing mid-gap is 31% off. That passed our mark. It gave no value for 2 more. The tests of the method as it's run here weren't blind: the calculation, and our rules for which values count, were refined after results on those cases had been seen, though nothing was fitted to them. Localised holes have come out over 1 eV too deep, which for Li in MgO is over 150% of the measured depth."}, "values": {"host_band_gap_eV": 8.08, "stable_charges": [1, 0, -1, -2], "further_charges_may_be_stable": true, "transition_levels": [{"charges": "+1/0", "above_valence_band_eV": 1.88, "below_conduction_band_eV": 6.2}, {"charges": "0/-1", "above_valence_band_eV": 2.67, "below_conduction_band_eV": 5.41}, {"charges": "-1/-2", "above_valence_band_eV": 3.03, "below_conduction_band_eV": 5.05}], "capture_of_a_carrier": {"charge_before": -1, "captures": "electron", "zero_phonon_line_eV": 5.05, "relaxation_energy_eV": 1.56, "mean_phonon_energy_meV": 69, "huang_rhys_factor": 22.6, "classical_barrier_to_nonradiative_capture_eV": 1.95, "emission_peak_if_radiative_eV": 3.49, "emission_width_at_300_K_eV": 0.83}}}}, "agreement": "The functionals r²SCAN, HSE06 and DD-RSH-CAM agree that this defect can turn negative (an acceptor level), but not on whether it can also turn positive (a donor level): in r²SCAN it is stable at a charge of 0, −1 and −2; in HSE06 at +4, +1, 0, −1 and −2; in DD-RSH-CAM at +1, 0, −1 and −2. A level counts here however deep it is, and needn't dope the crystal. In DD-RSH-CAM a state at a disputed charge isn't counted, so that difference may not be real. Further charges may be stable in each. Of the levels that can be compared, (0/−1) differs most: HSE06 and DD-RSH-CAM put it 19% and 33% of the way up their gaps, and differ by 14% of the gap. Levels that aren't settled in r²SCAN are left out of this comparison, and may differ more. These results aren't independent: the hybrids start from r²SCAN's structures and spins, from each other's, or from their own with a further hole, and try no other charge, and r²SCAN takes HSE06's band edges. At a charge of +1 the two hybrids ended in different structures. Each tried the other's only where its notes say so, and no value of r²SCAN's comes from either. At a charge of +1 their spins differ, with a net moment of 1 μB in HSE06 and 3 μB in DD-RSH-CAM.", "formation_energy_from_the_elements_in_mid_gap": {"about": "The guest comes from its element at 0 K, and any atom that it replaces returns to its own, so no compound limits their chemical potentials. The Fermi level is in the middle of HSE06's gap, and each method has its own lowest charge there. The elements have r²SCAN's structures and magnetic orders in each method, but for weak moments and moves worth under 0.05 eV, and any change that r²SCAN found in a larger supercell is added in each, unless the notes on HSE06 say otherwise. Unless it's noted otherwise, the r²SCAN and rev-vdW-DF2 values are VASP's, shifted by our DFT code's difference from it on single points in r²SCAN. The HSE06 value comes from the same code and supercells as its levels, with no dispersion forces. The rev-vdW-DF2 value comes from single points in VASP on r²SCAN's structures and spins, at each charge within 0.5 eV of the lowest in r²SCAN. HSE06's and rev-vdW-DF2's formation energies haven't been checked against measurements. HSE06's value rests on elemental Y, and a hybrid is poorly suited to a metal with partly filled d bands.", "r²SCAN": {"program": "VASP, shifted towards our DFT code", "charge": -2, "energy_eV": 6.63}, "HSE06": {"program": "our DFT code", "charge": -2, "energy_eV": 6.51, "by_charge_with_fermi_level_at_valence_band_top_eV": {"+4": 8.36, "+1": 9.42, "0": 10.02, "−1": 11.24, "−2": 12.8}}, "rev-vdW-DF2": {"program": "VASP, shifted towards our DFT code", "charge": -2, "energy_eV": 6.25}, "agreement": {"on_the_sign": "they agree", "spread_eV": 0.38, "spread_as_percent_of_the_mean_size": 6}}, "explaining_quantities": {"about": "These are for the first supercell, and the charges that came out stable, except those whose energy is only an estimate. Each functional relaxes from the last one's structure, and stops once it's predicted to gain under 8 meV more (16 in r²SCAN, after its first step), so distances may be a few hundredths of an Å off its own minimum, or still the last one's. One k-point can split bonds that should be equal, by as much as 6% for a soft centre in a narrow gap, and so a splitting of that size doesn't show a real distortion. A guest's move off its site may be false too. Orbitals are Kohn–Sham ones at the supercell's one k-point, which misses the band edges, and count from that functional's own valence-band top with no correction for the cell's charge, so they aren't transition levels. The nearest atoms needn't all be bonded.", "host_band_edges_on_r²SCAN's_structure_with_the_mean_potentials_aligned": {"r²SCAN": {"valence_band_top_eV": 0.0, "conduction_band_bottom_eV": 5.12}, "HSE06": {"valence_band_top_eV": -0.83, "conduction_band_bottom_eV": 5.42}}, "host_static_permittivity_in_r²SCAN_principal_values": [11.2, 11.2, 11.2], "r²SCAN": {"moments_and_shares": "within VASP's atomic spheres", "nearest_atoms_of_the_replaced_atom_Å": {"O": [2.31, 2.31, 2.31, 2.31, 2.44, 2.44, 2.44, 2.44]}, "by_charge": {"-1": {"nearest_atoms_Å": {"O": [2.05, 2.09, 2.2, 2.35, 2.51, 2.76, 2.84], "Al": [2.77]}, "guest_off_its_site_Å": 0.51, "largest_move_of_a_host_atom_Å": 0.16, "percent_of_the_trapped_carrier_on_the_guest": 0}, "-2": {"no_atom_moved_in_this_functional": true, "nearest_atoms_Å": {"O": [2.33, 2.33, 2.35, 2.37, 2.54, 2.57, 2.59, 2.6], "Al": [2.9]}, "guest_off_its_site_Å": 0.03, "largest_move_of_a_host_atom_Å": 0.13, "the_cell's_moment_μB": 0, "highest_filled_orbital": {"eV": 0.52, "percent_on_the_guest": 0}, "lowest_empty_orbital": {"eV": 5.42, "percent_on_the_guest": 0}}}}, "HSE06": {"moments_and_shares": "Hirshfeld's and Voronoi's, in our DFT code", "nearest_atoms_of_the_replaced_atom_Å": {"O": [2.3, 2.3, 2.31, 2.31, 2.44, 2.44, 2.44, 2.44]}, "by_charge": {"+4": {"nearest_atoms_Å": {"O": [1.96, 1.97, 1.98, 2.02, 2.48, 2.51, 2.75], "Al": [2.73]}, "guest_off_its_site_Å": 0.73, "largest_move_of_a_host_atom_Å": 1.51, "the_cell's_moment_μB": 0, "highest_filled_orbital": {"eV": 0.0, "percent_on_the_guest": 2}, "lowest_empty_orbital": {"eV": 5.22, "percent_on_the_guest": 0}}, "+1": {"nearest_atoms_Å": {"O": [1.93, 2.04, 2.04, 2.04, 2.4, 2.64], "Al": [2.73, 2.79]}, "guest_off_its_site_Å": 0.77, "largest_move_of_a_host_atom_Å": 1.31, "the_cell's_moment_μB": 1, "moment_on_the_guest_μB": 0.0, "highest_filled_orbital": {"eV": 0.2, "percent_on_the_guest": 2}, "lowest_empty_orbital": {"eV": 1.98, "percent_on_the_guest": 0}}, "0": {"nearest_atoms_Å": {"O": [2.0, 2.0, 2.19, 2.22, 2.66, 2.67], "Al": [2.91, 2.93]}, "guest_off_its_site_Å": 0.71, "largest_move_of_a_host_atom_Å": 0.16, "the_cell's_moment_μB": 2, "moment_on_the_guest_μB": 0.01, "highest_filled_orbital": {"eV": 0.15, "percent_on_the_guest": 0}, "lowest_empty_orbital": {"eV": 1.92, "percent_on_the_guest": 1}}, "-1": {"nearest_atoms_Å": {"O": [1.99, 2.08, 2.19, 2.32, 2.41, 2.8], "Al": [2.83, 2.92]}, "guest_off_its_site_Å": 0.68, "largest_move_of_a_host_atom_Å": 0.2, "the_cell's_moment_μB": 1, "moment_on_the_guest_μB": 0.0, "highest_filled_orbital": {"eV": 0.43, "percent_on_the_guest": 1}, "lowest_empty_orbital": {"eV": 1.92, "percent_on_the_guest": 1}}, "-2": {"nearest_atoms_Å": {"O": [2.32, 2.32, 2.34, 2.36, 2.54, 2.56, 2.59, 2.6]}, "guest_off_its_site_Å": 0.03, "largest_move_of_a_host_atom_Å": 0.13, "the_cell's_moment_μB": 0, "highest_filled_orbital": {"eV": 0.45, "percent_on_the_guest": 1}, "lowest_empty_orbital": {"eV": 6.61, "percent_on_the_guest": 0}}}}, "DD-RSH-CAM": {"moments_and_shares": "Hirshfeld's and Voronoi's, in our DFT code", "nearest_atoms_of_the_replaced_atom_Å": {"O": [2.3, 2.3, 2.3, 2.3, 2.46, 2.46, 2.46, 2.46]}, "by_charge": {"+4": {"is_settled": false, "nearest_atoms_Å": {"O": [1.95, 1.98, 1.99, 2.03, 2.51, 2.56], "Al": [2.73, 2.74]}, "guest_off_its_site_Å": 0.75, "largest_move_of_a_host_atom_Å": 1.59, "the_cell's_moment_μB": 0, "highest_filled_orbital": {"eV": -0.04, "percent_on_the_guest": 2}, "lowest_empty_orbital": {"eV": 7.98, "percent_on_the_guest": 1}}, "+1": {"nearest_atoms_Å": {"O": [1.91, 1.92, 2.22, 2.24, 2.75, 2.75], "Al": [2.83, 2.85]}, "guest_off_its_site_Å": 0.89, "largest_move_of_a_host_atom_Å": 0.25, "the_cell's_moment_μB": 3, "moment_on_the_guest_μB": 0.01, "highest_filled_orbital": {"eV": 0.05, "percent_on_the_guest": 0}, "lowest_empty_orbital": {"eV": 4.12, "percent_on_the_guest": 1}}, "0": {"nearest_atoms_Å": {"O": [1.95, 1.95, 2.21, 2.24, 2.72, 2.72], "Al": [2.86, 2.87]}, "guest_off_its_site_Å": 0.84, "largest_move_of_a_host_atom_Å": 0.19, "the_cell's_moment_μB": 2, "moment_on_the_guest_μB": 0.01, "highest_filled_orbital": {"eV": 0.12, "percent_on_the_guest": 0}, "lowest_empty_orbital": {"eV": 4.82, "percent_on_the_guest": 2}}, "-1": {"nearest_atoms_Å": {"O": [1.98, 2.12, 2.21, 2.31, 2.4, 2.82], "Al": [2.83, 2.93]}, "guest_off_its_site_Å": 0.7, "largest_move_of_a_host_atom_Å": 0.21, "the_cell's_moment_μB": 1, "moment_on_the_guest_μB": 0.0, "highest_filled_orbital": {"eV": 0.43, "percent_on_the_guest": 1}, "lowest_empty_orbital": {"eV": 4.83, "percent_on_the_guest": 2}}, "-2": {"nearest_atoms_Å": {"O": [2.32, 2.32, 2.34, 2.36, 2.57, 2.59, 2.63, 2.63]}, "guest_off_its_site_Å": 0.03, "largest_move_of_a_host_atom_Å": 0.15, "the_cell's_moment_μB": 0, "highest_filled_orbital": {"eV": 0.47, "percent_on_the_guest": 1}, "lowest_empty_orbital": {"eV": 8.43, "percent_on_the_guest": 0}}}}}, "structure": {"host": {"relaxed_in": "r²SCAN", "relaxed_by": "our DFT code", "cell": {"a": 12.01}, "sites": [["Y", "24c", 0.125, 0, 0.25], ["Al", "16a", 0, 0, 0], ["Al", "24d", 0.375, 0, 0.25], ["O", "96h", 0.0307, 0.0504, 0.649]], "starting_structure": "a measured one from the Crystallography Open Database"}, "defect_in_r²SCAN": {"supercell_vectors_Å": [[6.005, 6.005, -6.005], [6.005, 6.005, 6.005], [6.005, -6.005, -6.005]], "the_16_nearest_atoms_from_the_guest_by_charge_Å": {"-1": [["O", -0.11, -2.02, -0.35], ["O", -1.66, -0.19, 1.26], ["O", 1.99, -0.72, 0.63], ["O", -1.68, 1.1, -1.22], ["O", 0.48, 0.1, -2.46], ["O", 0.47, 0.85, 2.59], ["Al", -2.73, 0.47, 0.03], ["O", 2.17, 1.74, -0.6], ["Al", 1.65, -2.5, 0.02], ["O", -0.07, 2.99, 0.4], ["Y", -1.31, -2.49, 1.51], ["Al", 3.18, 0.39, 0.07], ["Al", -1.32, -2.56, -1.48], ["Al", -1.3, 0.46, -2.93], ["Al", -1.29, 0.47, 3.0], ["O", -1.93, -1.33, -2.6]], "-2": [["O", 1.86, 1.24, -0.66], ["O", 1.86, -1.26, 0.62], ["O", -1.89, -0.65, 1.23], ["O", -1.89, 0.64, -1.27], ["O", 0.27, 0.38, 2.5], ["O", -0.3, 2.52, 0.36], ["O", -0.3, -2.54, -0.41], ["O", 0.27, -0.39, -2.55], ["Al", 2.9, -0.01, -0.02], ["Al", -2.93, -0.01, -0.02], ["Al", -1.49, -0.01, 2.95], ["Al", 1.46, 2.96, -0.02], ["Al", 1.46, -2.98, -0.02], ["Al", -1.49, -0.01, -2.99], ["Y", 1.47, -1.48, 2.92], ["Y", -1.5, -2.95, 1.45]]}}}, "notes": {"on all the methods": ["Charges from +4 to −2 were calculated, in a supercell of 80 atoms whose images lie 10.4 Å apart. There, at one mean-value k-point, away from Γ, VASP relaxed 112 defect structures with PBEsol, and then, with r²SCAN, the best at each charge that the defect held. A relaxation stops, often at its first step in the second functional, once it is predicted to gain under 4 meV more in the first or 8 meV in the second (16 after its first step), and that gain is counted. One that runs out of steps may have up to 50 meV left. The size correction (after Kumagai and Oba) uses a static permittivity of 11.2. Of the structures in PBEsol, 56 began from random distortions, at charges of +3, +2, +1, 0, −1 and −2, and 21 of these came to no usable end. Where PBEsol left other forms near the best there, the lowest few were relaxed in r²SCAN too. Last, ten in PBEsol began from the best structure of a nearby charge. That stage found no clearly lower state that is counted. Since the first supercell's size can decide between close structures, three more of them, at a charge of −2, were relaxed in r²SCAN in a larger one too. No clearly lower state came of that.", "Only the nearest neighbours are listed, so longer bonds may be left out.", "Every value leaves out spin–orbit coupling, which in r²SCAN hardly changes the host's gap.", "The host was relaxed with its symmetry kept. On a coarser k-mesh that both codes took, VASP's gap with the supercell's PAW files differs from our DFT code's in HSE06 by +0.012 eV (+0.2%).", "DD-RSH-CAM's share of exact exchange comes from the electronic permittivity in r²SCAN, and wasn't made self-consistent. Fitted to the screening in the random-phase approximation on r²SCAN's bands, its inverse range is 1.45 Å⁻¹.", "The search can still miss a lower structure. In 91 settled defects of a random sample, twelve further random starting structures at each charge that they held lowered the least energy at some Fermi level by over 0.1 eV in 11, in r²SCAN's first supercell. The median of those falls was 0.4 eV (17% of the gap), and the largest 1.9 eV. Counting unstable charges too, 27 of 424 states fell by over 0.1 eV. This record's values include no such further random structures.", "To scale any error here, 0.1 eV is 1.6% of this crystal's gap in HSE06. The tests and other runs of ours that the methods' notes cite mostly used earlier builds of the programs."], "on r²SCAN": ["Aligned by the mean electrostatic potential, HSE06's valence-band top lies 0.83 eV below r²SCAN's, and its conduction-band bottom 0.31 eV above r²SCAN's, whose gap is 5.12 eV with the supercell's settings. Unless it is said below, a deep level stays put while those edges move, so its depth changes by that edge's shift.", "With r²SCAN, VASP also relaxed the states that are stable or nearly so in a larger supercell, of 160 atoms whose images lie 12.0 Å apart, and corrected them likewise. That changed their energies by +0.02 eV at −1 with the hole trapped and 0.00 eV at −2. The results include those changes, while the structures and the relaxation that follows a capture are the first cell's. Any other charge takes the change of the nearest one that was repeated without a trapped carrier. Counting from the valence-band top, the first cell alone gave (0/−1) not settled; (−1/−2) at 2.25 eV.", "The level (0/−1) isn't given: a further hole may well be held like the one before it, but this method can't show how deeply. At the level (−1/−2) the hole is localised on a single O (one with 2 Al, 1 Li and 1 Y neighbours). Its energy is taken from the orbital that it empties, in the distorted cell with that orbital filled, since r²SCAN would spread it out, and moves with the valence-band top from r²SCAN to HSE06. It isn't known whether the defect can turn positive.", "At a charge of −2, it has 8 O at 2.33 to 2.60 Å, where Y had 8 O at 2.31 to 2.44 Å. At a charge of −1 the defect has the localised hole. 77% of its orbital is on one O. The O's 2 bonds to Al, of 1.75 to 1.88 Å, lengthen by between 0.06 and 0.10 Å, its bond to Li, of 2.33 Å, lengthens by 0.52 Å, and its bond to Y, of 2.34 Å, lengthens by 0.17 Å. The O moves 0.22 Å relative to those neighbours.", "At a charge of −1 the defect can capture an electron from the conduction-band bottom, which frees 4.02 eV. The atoms then move, by 2.4 amu^½ Å in mass-weighted distance, and give 1.28 eV to phonons, so the emission peaks at 2.74 eV. Of that relaxation, 0.41 eV is the correction for the cell's size, mostly for the ions' polarisation beyond it. The motion and its forces are only those within the cell. By the forces that set off that motion, the phonons' mean energy is 67 meV, and so the Huang–Rhys factor is 19. That makes the band 0.69 eV wide at half its height in the cold, and 0.74 eV at 300 K. The two states' parabolas cross 1.5 eV up, which is the classical barrier to capture without light. Any error in HSE06's gap passes into these energies. Stiff modes rule the phonons' mean energy, so the Huang–Rhys factor is a lower bound. The electron is taken from its band's edge, though by this method it first traps itself in this crystal, by perhaps 0.25 eV, which would lower the zero-phonon line by as much. In our tests of an earlier version of this method in GaN, emission peaks were 0.15 to 0.9 eV too low, or 4 to 26% of its gap.", "These further numbers aren't settled. States at a charge of +3 and 0 aren't counted, since this method can't put a further, loosely held hole on the same footing as the trapped first one. If they are counted, then by r²SCAN's own states, at +4, +3, +2, +1, 0, −1 and −2, without the trapped one, (+3/0) lies 0.32 eV above the valence-band top, and (0/−1) lies 1.35 eV above the valence-band top.", "By this method a hole also traps itself in the perfect crystal, by 0.66 eV, so no more than the rest of its depth binds it to the defect.", "These numbers aren't settled, and are only for information. With the Fermi level at the valence-band top, the formation energy came out at 5.12 eV or less at a charge of 0. A bound isn't a run's energy, but that of the next charge with a weakly bound carrier added.", "O₂ is taken as no richer than at 1000 K and 1 bar, and all else is at 0 K. With the Fermi level less than 2.47 eV below the conduction-band bottom its energy is below zero, so it would form until it had pushed the Fermi level back.", "HSE06 often makes so wide a gap too narrow, by a few tenths of an eV or, in the widest, by over 2 eV, so levels may lie further from one edge or both than is given, and one just inside the true gap may be missed. The edges' error also passes into the formation energies of charged states, and of those with a shallow or localised carrier.", "The chemical potentials rest on energies at 0 K in r²SCAN, by our DFT code, of the elements, the host and any competing phases, each relaxed within its symmetry and searched for lower magnetic states in small cells. Those phases were picked from lists of known and predicted crystals by earlier calculations and learned potentials' estimates, so one may have been missed. Unmeasured cells that seem to be only the host with a little of the guest weren't counted.", "The potentials depend on a compound of which our lists have no measured structure. If it isn't really so stable, the defect would usually cost less."], "on HSE06": ["Our DFT code then relaxed the perfect cell and nine of the defect's structures in HSE06, on the same lattice. The perfect cell's atoms moved by up to 0.01 Å, which gained 0.02 eV, and the defect's structures were given the same moves beforehand. The valence-band top and the gap of 6.28 eV are HSE06's by our DFT code for the crystal's own cell, whose atoms were relaxed likewise, but on a k-mesh and with its symmetry kept. That widened the gap by 0.03 eV.", "At each structure's end our DFT code searched for a lower electronic state, with the net spin free. The atoms were held in that search, so it can miss a state that is lower only once they have moved. For the states that count it found none more than 0.03 eV lower.", "At a charge of +1 the defect was also relaxed from this hybrid's state at a charge of 0, with a further hole put on another O nearby, which gave no clearly lower state with that hole trapped.", "With r²SCAN, VASP also relaxed the states that are stable or nearly so in a larger supercell, of 160 atoms whose images lie 12.0 Å apart, and corrected them likewise. That changed their energies by +0.02 eV at −1 and 0.00 eV at −2. HSE06 wasn't run in that cell, and its energies at those charges are given the same changes. Any other charge takes the change of the nearest one that was repeated without a trapped carrier. Where its own hole is spread and not trapped, that state takes the change of the one without it.", "As the Fermi level rises through the gap, the defect's charge goes from +4 to +1, then 0, then −1, then −2. (+4/+1) lies 0.35 eV above the valence-band top and 5.93 eV below the conduction-band bottom. It takes more than one electron at once (negative U), and there the charge +3 lies 0.40 eV higher and +2 lies 0.23 eV higher. (+1/0) lies 0.61 eV above the valence-band top and 5.68 eV below the conduction-band bottom. (0/−1) lies 1.22 eV above the valence-band top and 5.07 eV below the conduction-band bottom. (−1/−2) lies 1.56 eV above the valence-band top and 4.72 eV below the conduction-band bottom.", "Counting from the valence-band top, the study from r²SCAN's energies, in HSE06's gap of 6.25 eV on r²SCAN's structure, has (0/−1) not settled; (−1/−2) at 2.23 eV. That study's energy at a charge of −1 isn't plain r²SCAN's, whose self-interaction tends to spread a carrier. The trapped hole's energy is taken from its orbital, as calculated in the same structure without that carrier.", "At a charge of −2, it has 8 O at 2.32 to 2.60 Å, where Y had 8 O at 2.30 to 2.44 Å. At a charge of −1, with one unpaired electron and 74% of the atoms' spin on one O, it has 5 O at 1.99 to 2.41 Å, where Y had 8 O at 2.30 to 2.44 Å (of which 3 O are now 2.80 to 3.18 Å away), and lies 0.7 Å off the site. At a charge of 0, with two unpaired electrons and 74% of the atoms' spin on two O, it has 4 O at 2.00 to 2.22 Å, where Y had 8 O at 2.30 to 2.44 Å (of which 4 O are now 2.66 to 3.18 Å away), and lies 0.7 Å off the site. At a charge of +1, with one unpaired electron and 69% of the atoms' spin on one O, it has 5 O at 1.93 to 2.40 Å, where Y had 8 O at 2.30 to 2.44 Å (of which 3 O are now 2.64 to 3.41 Å away), and lies 0.8 Å off the site, and one O atom has moved 1.3 Å towards the defect's site, and two O have formed a bond of 1.51 Å. At a charge of +4, it has 5 O at 1.96 to 2.48 Å, where Y had 8 O at 2.30 to 2.44 Å (of which 3 O are now 2.51 to 2.88 Å away), and lies 0.7 Å off the site, and 2 O atoms have moved 1.1 to 1.5 Å off their sites, and two O have formed a bond of 1.41 Å.", "The defect's own relaxation in HSE06 gained 4.00 eV at +4, 0.13 eV at +3, 0.13 eV at +2, 0.21 eV at +1, 0.32 eV at 0, 0.35 eV at −1 and 0.00 eV at −2. With self-interaction taken out, the study in r²SCAN traps a hole 2.23 eV from the valence-band top, at a charge of −1. Methods can differ by half an eV or more on such a carrier, even on one structure.", "At a charge of −1 the defect can capture an electron from the conduction-band bottom, which frees 4.72 eV. The atoms then move, by 2.7 amu^½ Å in mass-weighted distance, and give 1.26 eV to phonons, so the emission peaks at 3.46 eV. Of that relaxation, 0.40 eV is the correction for the cell's size, mostly for the ions' polarisation beyond it. The motion and its forces are only those within the cell. By the forces that set off that motion, the phonons' mean energy is 68 meV, and so the Huang–Rhys factor is 18. That makes the band 0.69 eV wide at half its height in the cold, and 0.74 eV at 300 K. The two states' parabolas cross 2.4 eV up, which is the classical barrier to capture without light. Any error in HSE06's gap passes into these energies. Stiff modes rule the phonons' mean energy, so the Huang–Rhys factor is a lower bound. This hybrid's light, as it's calculated here, wasn't checked against measurement.", "HSE06 often makes so wide a gap too narrow, by a few tenths of an eV or, in the widest, by over 2 eV, so levels may lie further from one edge or both than is given, and one just inside the true gap may be missed.", "The search didn't go past a charge of +4, at which two O are bonded to each other. Such a state can often take a further hole, so a higher charge may be stable.", "The search can miss holes that are trapped on separate anions, and the hybrid was given a further start for them only where its notes say so, on one choice of atoms. So a state with several holes may lie lower than any here, by some tenths of an eV or more, which would move or add levels on the valence band's side.", "At a charge of +4, some of the holes are in a bond between the host's own O atoms. In HSE06 the lowest such bond that we found in the perfect crystal, calculated likewise, has its own level (+2/0) 0.34 eV above the valence-band top. To move two of the defect's holes into one far away would cost 0.19 eV at +4 (by that bond's energy in the first supercell). The perfect crystal wasn't tried with several such bonds, which may attract each other, so a level at which a second one forms may still be the host's.", "A further hole began with its spin parallel to the others. ", "This Li has no valence electron left to give once the defect's charge is −2, so at +4 the further holes are on the host's atoms."], "on DD-RSH-CAM": ["Our DFT code then relaxed the perfect cell and nine of the defect's structures in DD-RSH-CAM, on the same lattice. The perfect cell's atoms moved by up to 0.02 Å, which gained 0.08 eV, and the defect's structures were given the same moves beforehand. The valence-band top and the gap of 8.08 eV are DD-RSH-CAM's by our DFT code for the crystal's own cell, whose atoms were relaxed likewise, but on a k-mesh and with its symmetry kept. That widened the gap by 0.01 eV. DD-RSH-CAM's share of exact exchange falls from 100% at short range to 29% at long range, which is the inverse of the crystal's electronic permittivity, and is half way between at 0.3 Å.", "At a charge of +4, some of the holes are in a bond between the host's own O atoms. In DD-RSH-CAM the lowest such bond that we found in the perfect crystal, calculated likewise, has its own level (+2/0) 1.56 eV above the valence-band top. The defect's state in DD-RSH-CAM lies 0.08 eV higher than it would with such holes in such bonds far away (by that bond's energy in the first supercell), so they are taken as the host's, and that method counts no charge from +4 up. Whether a charge more positive than +1 is stable isn't known.", "At each structure's end our DFT code searched for a lower electronic state, with the net spin free. The atoms were held in that search, so it can miss a state that is lower only once they have moved. For the states that count it found none more than 0.03 eV lower.", "At a charge of +1 the defect was also relaxed from this hybrid's state at a charge of 0, with a further hole put on another O nearby, which gave the state that counts, whose gain on relaxing is from there. It takes the larger supercell's change at 0, whatever is said of its own charge.", "With r²SCAN, VASP also relaxed the states that are stable or nearly so in a larger supercell, of 160 atoms whose images lie 12.0 Å apart, and corrected them likewise. That changed their energies by +0.02 eV at −1 and 0.00 eV at −2. DD-RSH-CAM wasn't run in that cell, and its energies at those charges are given the same changes. Any other charge takes the change of the nearest one that was repeated without a trapped carrier. Where its own hole is spread and not trapped, that state takes the change of the one without it.", "As the Fermi level rises through the gap, the defect's charge seems to go from +4 to +1, then 0, then −1, then −2. (+4/+1) isn't settled, and came out 1.46 eV above the valence-band top and 6.62 eV below the conduction-band bottom. It takes more than one electron at once (negative U), and there the charge +3 lies 0.07 eV higher and +2 lies 0.26 eV higher. (+1/0) lies 1.88 eV above the valence-band top and 6.20 eV below the conduction-band bottom. (0/−1) lies 2.67 eV above the valence-band top and 5.41 eV below the conduction-band bottom. (−1/−2) lies 3.03 eV above the valence-band top and 5.05 eV below the conduction-band bottom.", "Counting from the valence-band top, the study from r²SCAN's energies, in HSE06's gap of 6.3 eV, has (0/−1) not settled; (−1/−2) at 2.23 eV. That puts (−1/−2) 4.02 eV below HSE06's conduction-band bottom. That study's energy at a charge of −1 isn't plain r²SCAN's, whose self-interaction tends to spread a carrier. The trapped hole's energy is taken from its orbital, as calculated in the same structure without that carrier.", "At a charge of −2, it has 8 O at 2.32 to 2.63 Å, where Y had 8 O at 2.30 to 2.46 Å. At a charge of −1, with one unpaired electron and 85% of the atoms' spin on one O, it has 5 O at 1.98 to 2.40 Å, where Y had 8 O at 2.30 to 2.46 Å (of which 3 O are now 2.82 to 3.23 Å away), and lies 0.7 Å off the site. At a charge of 0, with two unpaired electrons and 85% of the atoms' spin on two O, it has 4 O at 1.95 to 2.24 Å, where Y had 8 O at 2.30 to 2.46 Å (of which 4 O are now 2.72 to 3.34 Å away), and lies 0.8 Å off the site. At a charge of +1, with three unpaired electrons and 85% of the atoms' spin on three O, it has 4 O at 1.91 to 2.24 Å, where Y had 8 O at 2.30 to 2.46 Å (of which 4 O are now 2.75 to 3.46 Å away), and lies 0.9 Å off the site. At a charge of +4, it has 4 O at 1.95 to 2.03 Å, where Y had 8 O at 2.30 to 2.46 Å (of which 4 O are now 2.51 to 2.88 Å away), and lies 0.8 Å off the site, and one O atom has moved 1.6 Å towards the defect's site, and two O have formed a bond of 1.39 Å.", "The defect's own relaxation in DD-RSH-CAM gained 6.96 eV at +4, 0.81 eV at +3, 0.70 eV at +2, 0.61 eV at +1, 0.75 eV at 0, 0.87 eV at −1 and 0.01 eV at −2. With self-interaction taken out, the study in r²SCAN traps a hole 2.23 eV from the valence-band top, at a charge of −1. Methods can differ by half an eV or more on such a carrier, even on one structure.", "At a charge of −1 the defect can capture an electron from the conduction-band bottom, which frees 5.05 eV. The atoms then move, by 3.0 amu^½ Å in mass-weighted distance, and give 1.56 eV to phonons, so the emission peaks at 3.49 eV. Of that relaxation, 0.41 eV is the correction for the cell's size, mostly for the ions' polarisation beyond it. The motion and its forces are only those within the cell. By the forces that set off that motion, the phonons' mean energy is 69 meV, and so the Huang–Rhys factor is 23. That makes the band 0.77 eV wide at half its height in the cold, and 0.83 eV at 300 K. The two states' parabolas cross 2.0 eV up, which is the classical barrier to capture without light. Any error in DD-RSH-CAM's gap passes into these energies. Stiff modes rule the phonons' mean energy, so the Huang–Rhys factor is a lower bound. This hybrid's light, as it's calculated here, wasn't checked against measurement.", "In our tests on oxides of Zn, Cd or main-group metals, DD-RSH-CAM's gap was usually wider than the measured one, in nine of them by 0.7 eV on average. So this gap may be too wide, and levels may lie nearer one edge or both than is given.", "The search can miss holes that are trapped on separate anions, and the hybrid was given a further start for them only where its notes say so, on one choice of atoms. So a state with several holes may lie lower than any here, by some tenths of an eV or more, which would move or add levels on the valence band's side.", "A further hole began with its spin parallel to the others. ", "This Li has no valence electron left to give once the defect's charge is −2, so at +4 the further holes are on the host's atoms."]}, "run_times": ["HSE06 single point, with a search for lower states, in our DFT code, 2 runs (80 atoms): 146 to 690 s each on 8 vCPUs (Intel Xeon).", "HSE06 relaxation, with a search for lower states, in our DFT code, 11 runs (80 atoms): 240 to 4,795 s each on 8 vCPUs (Intel Xeon).", "HSE06 band edges of the host in our DFT code (80 atoms): 66 s on 16 vCPUs (AMD EPYC).", "HSE06 relaxation of the host's own cell in our DFT code (80 atoms): 94 s on 8 vCPUs (AMD EPYC).", "HSE06 band edges of the host in our DFT code (80 atoms): 434 s on 8 vCPUs (Intel Xeon).", "DD-RSH-CAM single point, with a search for lower states, in our DFT code, 2 runs (80 atoms): 272 to 565 s each on 8 vCPUs (Intel Xeon).", "DD-RSH-CAM relaxation, with a search for lower states, in our DFT code, 11 runs (80 atoms): 356 to 6,574 s each on 8 vCPUs (Intel Xeon).", "DD-RSH-CAM band edges of the host in our DFT code (80 atoms): 80 s on 16 vCPUs (AMD EPYC).", "DD-RSH-CAM relaxation of the host's own cell in our DFT code (80 atoms): 570 s on 8 vCPUs (Intel Xeon).", "DD-RSH-CAM band edges of the host in our DFT code (80 atoms): 540 s on 8 vCPUs (Intel Xeon).", "HSE06 single point of a reference in our DFT code, 2 runs (1 to 2 atoms): 10 to 32 s each on 8 vCPUs (AMD EPYC).", "r²SCAN single point, with a search for lower states, in our DFT code, 3 runs (80 atoms): 39 to 112 s each on 8 vCPUs (AMD EPYC, Intel Xeon).", "r²SCAN single point of a reference in our DFT code, 2 runs (1 to 2 atoms): 3 to 11 s each on 8 vCPUs (AMD EPYC, Intel Xeon)."]}